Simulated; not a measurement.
{"series": "Reductive elimination of H–X from MoHX5, in the gas", "what_changes": "the ligand X", "about": "These values are gathered from the members' own records, and the series may have further members that aren't given here. A pair of members is compared in the methods that have both. The methods disagree on it if two put it in opposite orders, each by more than any stated margin, and it's otherwise too close to tell if one is within that margin. Signs are counted likewise. A percentage is null where the mean size is within the margin. Agreement between methods doesn't show that they're right.", "quantities": [{"quantity": "the reaction's enthalpy at 298 K, in kJ/mol", "methods_and_checks": ["Single points, in Gaussian bases, on PBE0-D3(BJ) structures, with shared vibrational and spin–orbit terms. CCSD(T) is in a triple-zeta basis, with MP2's correction to quadruple zeta. A member may never have been made. The check that follows covers only the members that are marked as within it. On 16 measured enthalpies of reductive elimination (of H2, CH4, SiH4 or a halogen, mostly from groups 13 and 14), ωB97M-V is off by a mean of 11 kJ/mol (3.7%), and passes the marks that were set beforehand."], "members": [{"member": "MoHF5 (X = F)", "ωB97M-V": -63.9, "PBE0-D3(BJ)": -53.4, "r²SCAN-D4": 12.2, "ωB97M(2)": -47.2, "CCSD(T)": -59.5}, {"member": "MoHBr5 (X = Br)", "note": "ωB97M-V's reaction energy is 37 kJ/mol below CCSD(T)'s -95 (both electronic), so the main value is unsure.", "ωB97M-V": -132.8, "PBE0-D3(BJ)": -101.9, "r²SCAN-D4": -83.6, "ωB97M(2)": -89.8, "CCSD(T)": -96.2}], "agreement": {"margin": 4.0, "all methods": {"on_each_member's_sign": {"agree": 1, "disagree": 1}, "on_each_pair's_order": {"agree": 1, "disagree": 0}}, "PBE0-D3(BJ) against ωB97M-V": {"on_each_member's_sign": {"agree": 2, "disagree": 0}, "on_each_pair's_order": {"agree": 1, "disagree": 0}, "mean_difference": 20.7, "mean_absolute_difference_as_percent_of_the_mean_size": 21.0, "mean_absolute_difference_in_changes_between_members_as_percent_of_their_mean_size": 29.6}, "r²SCAN-D4 against ωB97M-V": {"on_each_member's_sign": {"agree": 1, "disagree": 1}, "on_each_pair's_order": {"agree": 1, "disagree": 0}, "mean_difference": 62.7, "mean_absolute_difference_as_percent_of_the_mean_size": 63.7, "mean_absolute_difference_in_changes_between_members_as_percent_of_their_mean_size": 39.0}, "ωB97M(2) against ωB97M-V": {"on_each_member's_sign": {"agree": 2, "disagree": 0}, "on_each_pair's_order": {"agree": 1, "disagree": 0}, "mean_difference": 29.9, "mean_absolute_difference_as_percent_of_the_mean_size": 30.4, "mean_absolute_difference_in_changes_between_members_as_percent_of_their_mean_size": 38.2}, "CCSD(T) against ωB97M-V": {"on_each_member's_sign": {"agree": 2, "disagree": 0}, "on_each_pair's_order": {"agree": 1, "disagree": 0}, "mean_difference": 20.5, "mean_absolute_difference_as_percent_of_the_mean_size": 20.8, "mean_absolute_difference_in_changes_between_members_as_percent_of_their_mean_size": 46.7}}}]}